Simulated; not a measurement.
{"title": "Diffusion of K through TaC, by Ta vacancies", "series": ["Guests in TaC, on the Ta site", "K in conducting carbides, on a metal's site"], "method": "Plane-wave PAW DFT in our DFT code, in a neutral periodic cell of the ideal crystal, of fixed size, at 0 K, with no zero-point energy or spin–orbit coupling. The learned potential PET-OMat-S 1.0 proposed starting structures, and gives none of the values. r²SCAN relaxed them with quicker settings: a 2×2×2 k-mesh, a smearing of 0.2 eV, coarser grids, larger cores for a host's late metals, and plane waves that fade out around 390 eV. r²SCAN's energies are single points at those structures, on a 5×5×5 mesh (interpolated from a coarser one) with that cutoff at 390 eV and a search for lower electronic and magnetic states, and are extrapolated from a smearing of 0.1 eV to none. PBEsol, RPBE and optB86b-vdW gave single points on the coarse mesh, with spin only where r²SCAN has moments and with those structures stretched to each one's own lattice, and take r²SCAN's correction for the mesh. Tantalum has 13 valence electrons.", "search": "The potential found 17 forms and tried 97 paths between them. r²SCAN then made 34 relaxations, screened the saddles that could matter by single points, and made 17 climbing-image elastic bands, from bent starts. No saddle's vibrations were calculated. The search allows one vacancy, within 5.7 Å of the guest, and at most one host atom on a wrong site, so it leaves out clusters of vacancies. This is diffusion through the perfect lattice, while in a real film grain boundaries are often much faster.", "definitions": "The migration barrier is the highest saddle of the lowest path found on which the guest can travel without end, over the defect's lowest form. The pair has to travel as a whole, so the vacancy must also get round the guest, or leave it and come back. A binding energy is positive where the two attract. The activation energies are the highest saddle over the lone guest on its site, with and without the cost of making the vacancy, and hold at low temperature while few guests are paired. But where a vacancy costs less than the binding energy, most guests on these sites are paired in equilibrium, so the one with equilibrium vacancies counts from the pair, and equals the migration barrier. Clusters aren't allowed for. A guest that prefers another sort of site has to pay that difference too. A removed host atom goes to a reservoir at either of two limits. Each is where the host meets that pure element (body-centred cubic Ta; diamond) or, if that comes first, where the other element's vacancies cost nothing. Each method has its own limits, which are named as in r²SCAN. These are outer bounds, which ignore antisites, the host's other compounds and any that the guest would form. A relaxation volume is by how much the defect would swell a free crystal, and directions are on the conventional cell's three axes.", "known_errors": "Against measurements, the main method's activation energies with equilibrium vacancies, taken at a pure element's chemical potential or midway between the two and not at these records' narrower limits, were 51% off on average (2.25 eV, and at worst 101% too high, for Mo in MoSi₂) for 10 cases in TiC, ZrC, NbC, NiAl, MoSi₂, TiSi₂, CoSi₂ and TiN, and 9 were too high. That misses our mark for the values. The other functionals erred alike. The cell's size and the search's limits explain a part. The rest, which wasn't tested, is probably that real samples are off stoichiometry, and diffuse by clusters of defects or along boundaries. So diffusion in a real film may be many decades faster. The barrier wasn't checked apart from the other terms. In tests, a final mesh 1.6 times as dense moved 9 barriers by 0.01 eV on average (0.4% of their size, and 0.03 eV at most), and 21 vacancies' formation energies by 0.03 eV on average (1.4% of their size, and 0.13 eV at most). Cells of twice the size moved 14 barriers by 0.09 eV on average (3.0% of their size, and 0.39 eV at most), and 12 vacancies' formation energies by 0.07 eV on average (2.3% of their size, and 0.29 eV at most). VASP in our DFT code's place moved 7 barriers by 0.01 eV on average (0.3% of their size, and 0.02 eV at most), and 4 vacancies' formation energies by 0.01 eV on average (0.3% of their size, and 0.02 eV at most). The search can miss a lower path or form. Of 53 routes that a test searched again, twice as hard and with other potentials, 4 ended with a saddle or a resting form over 0.1 eV lower, and 2 with one that much higher, by up to 23% of the barrier. Binding energies are less sure in proportion. The denser mesh moved 7 of them by 0.03 eV on average (9% of their size, and 0.06 eV at most), and the larger cells moved 10 by 0.04 eV (10%, and 0.14 eV at most).", "host": {"name": "TaC", "structure": "rock salt", "space_group": "Fm-3m (225)", "r²SCAN lattice constants, Å": [4.462, 4.462, 4.462], "r²SCAN bulk modulus, GPa": 336, "supercell": "128 sites, at least 12.62 Å from their images", "formation energy, eV per atom": {"r²SCAN": -0.74, "PBEsol": -0.68, "RPBE": -0.65, "optB86b-vdW": -0.7}, "r²SCAN mean Bader charges, e": {"Ta": 2.01, "C": -2.01}, "r²SCAN chemical potentials, in eV from the pure elements'": {"Ta-rich (where C vacancies cost nothing)": {"Ta": -0.85, "C": -0.63}, "C-rich": {"Ta": -1.48, "C": 0.0}}}, "values": {"migration barrier, eV": {"r²SCAN": 5.22, "PBEsol": 5.54, "RPBE": 5.05, "optB86b-vdW": 5.35}, "vacancy's formation energy, eV": {"against pure Ta": {"r²SCAN": 3.47, "PBEsol": 4.17, "RPBE": 3.37, "optB86b-vdW": 3.87}, "Ta-rich (where C vacancies cost nothing)": {"r²SCAN": 2.62, "PBEsol": 3.23, "RPBE": 2.48, "optB86b-vdW": 3.07}, "C-rich": {"r²SCAN": 1.99, "PBEsol": 2.81, "RPBE": 2.07, "optB86b-vdW": 2.47}}, "activation energy with equilibrium vacancies, eV": {"Ta-rich (where C vacancies cost nothing)": {"r²SCAN": 7.98, "PBEsol": 8.91, "RPBE": 7.66, "optB86b-vdW": 8.55}, "C-rich": {"r²SCAN": 7.35, "PBEsol": 8.48, "RPBE": 7.25, "optB86b-vdW": 7.95}}, "binding energy of the lowest pair, eV": {"r²SCAN": -0.13, "PBEsol": -0.13, "RPBE": -0.13, "optB86b-vdW": -0.13}, "activation energy at a fixed concentration of vacancies, eV": {"r²SCAN": 5.35, "PBEsol": 5.67, "RPBE": 5.18, "optB86b-vdW": 5.48}, "r²SCAN binding energy of a pair 5.46 Å apart, eV": -0.13, "the path's highest hop that moves the guest": {"in which": "the guest moves 2.93 Å", "its top over the lowest pair, eV": {"r²SCAN": 3.03, "PBEsol": 3.1, "RPBE": 2.86, "optB86b-vdW": 3.08}}, "directions": "That barrier is for travel in all three dimensions.", "agreement": "r²SCAN, PBEsol, RPBE and optB86b-vdW put the migration barrier from 5.05 to 5.54 eV, a spread of 9% of r²SCAN's value."}, "rates": {"about": "Each is log₁₀ of a rate in s⁻¹, as ν exp(−E/kT) with that functional's energy. ν is 3.9 THz, the frequency in a sine-shaped well of the limiting hop's r²SCAN height, length and mass. That leaves out the entropy and the number of equivalent hops, which can add two or more decades, and an error of 0.1 eV is 0.75 decades at 400 °C.", "one pair's passages over the highest saddle": {"100 °C": {"r²SCAN": -57.9, "PBEsol": -62.3, "RPBE": -55.6, "optB86b-vdW": -59.7}, "400 °C": {"r²SCAN": -26.5, "PBEsol": -28.9, "RPBE": -25.2, "optB86b-vdW": -27.5}, "800 °C": {"r²SCAN": -11.9, "PBEsol": -13.4, "RPBE": -11.1, "optB86b-vdW": -12.5}}}, "the lowest form, in r²SCAN": {"form": "The guest is on a site of Ta, 0.01 Å from its centre. Empty site: Ta (5.5 Å from the guest).", "guest's nearest atoms' distances, Å": {"C": [2.38, 2.39, 2.39, 2.39, 2.39, 2.39]}, "guest's Bader charge, e": 0.56, "guest's Bader volume, Å³": 11.2, "guest's moment, μB": 0.0, "relaxation volume, Å³": 5.6, "atoms around the guest (x y z from it, Å)": "C 0.00 0.00 2.38; C 0.01 2.39 -0.02; C 2.39 0.01 -0.02; C -2.39 0.00 -0.02; C 0.00 -2.39 -0.02; C -0.01 -0.01 -2.39; Ta -2.22 0.00 2.24; Ta 0.00 -2.22 2.24; Ta -2.24 2.23 -0.02; Ta 2.23 -2.24 -0.02; Ta 0.01 2.23 -2.24; Ta 2.23 0.01 -2.24; Ta -2.24 -2.24 -0.01; Ta 2.24 2.24 -0.06; Ta 0.00 -2.23 -2.25; Ta -2.23 0.00 -2.25; Ta 0.05 2.22 2.27; Ta 2.22 0.05 2.27"}, "the highest saddle, in r²SCAN": {"on a hop in which": "an atom of Ta moves 3.0 Å", "that atom's nearest atoms' distances, Å": {"C": [1.98, 1.99, 2.12, 2.21]}, "guest's nearest atoms' distances, Å": {"C": [2.36, 2.39, 2.4, 2.42, 2.44, 2.48]}, "guest's Bader charge, e": 0.58, "guest's Bader volume, Å³": 11.6, "guest's moment, μB": 0.0, "relaxation volume, Å³": 15.2, "atoms around the guest (x y z from it, Å)": "C 2.34 0.01 -0.30; C -0.08 -2.39 -0.15; C -0.10 2.39 -0.21; C -0.01 0.13 2.41; C -2.44 -0.01 -0.15; C -0.09 -0.02 -2.48; Ta -0.23 2.43 1.90; Ta -2.26 0.00 2.12; Ta 2.20 2.18 -0.23; Ta 2.15 -2.25 -0.14; Ta -0.01 -2.32 2.08; Ta -2.30 -2.23 -0.15; Ta 2.13 -0.01 -2.41; Ta -0.07 2.20 -2.37; Ta -2.37 2.20 -0.20; Ta -0.09 -2.23 -2.37; Ta -2.31 -0.02 -2.37"}, "path": {"about": "Energies here are r²SCAN's with the quicker settings, over form A, which is the lowest with the final ones. These hops can be repeated without end, and each round advances the guest by 1.58 Å along [1 -1 0] on average.", "forms": {"A": {"energy, eV": 0.0, "form": "The guest is on a site of Ta, 0.01 Å from its centre. Empty site: Ta (5.5 Å from the guest)."}, "B": {"energy, eV": 0.51, "form": "The guest is on a site of Ta, 0.11 Å from its centre. Empty site: Ta (3.0 Å from the guest)."}}, "hops": [{"from": "A", "to": "B", "in which": "an atom of Ta moves 3.0 Å", "top, eV": 5.04}, {"from": "B", "to": "B", "in which": "the guest moves 2.93 Å", "top, eV": 2.9}, {"from": "B", "to": "A", "in which": "an atom of Ta moves 3.0 Å", "top, eV": 5.04}]}, "run_times": ["r²SCAN relaxation of the perfect supercell, in our DFT code (128 atoms): 65 s on 16 vCPUs (AMD EPYC).", "r²SCAN single points at the full cutoff, on the fine mesh with a search for lower electronic states, and on the coarse mesh, in our DFT code, 2 runs (127 to 128 atoms): 639 to 924 s each on 16 vCPUs (AMD EPYC).", "single points in PBEsol, RPBE, optB86b-vdW, in our DFT code, 2 runs (127 to 128 atoms): 100 to 162 s each on 8 vCPUs (AMD EPYC).", "relaxations of a reference crystal or molecule in each functional, in our DFT code, 8 runs (1 to 8 atoms): 4 to 15 s each on 8 vCPUs (AMD EPYC).", "a search for forms and paths with the learned potential PET-OMat-S 1.0, which only proposes structures (127 atoms): 1,265 s on 8 vCPUs (AMD EPYC).", "a stretch of the search for the lowest path, which is many r²SCAN relaxations and elastic bands, in our DFT code (127 atoms): 491 s on one H100.", "r²SCAN single points at the full cutoff, on the fine mesh with a search for lower electronic states, and on the coarse mesh, in our DFT code, 4 runs (127 to 128 atoms): 26 to 36 s each on one H100.", "single points in PBEsol, RPBE, optB86b-vdW, in our DFT code, 2 runs (127 to 128 atoms): 11 to 25 s each on one H100.", "a search for single sites' forms with the learned potential PET-OMat-S 1.0, which only proposes structures, 2 runs (127 to 128 atoms): 68 to 352 s each on 4 vCPUs (AMD EPYC, Intel Xeon).", "r²SCAN relaxations of one site, in our DFT code, 2 runs (127 to 128 atoms): 115 to 320 s each on 8 vCPUs (AMD EPYC, Intel Xeon 6975P-C)."]}